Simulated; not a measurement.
{"formula": "KAg2SbSe4", "space_group": "I-42m", "property": "band gap", "method": {"name": "HSE06, without phonons or spin–orbit coupling, but for the values that name the coupling", "program": "dft", "known_error": "In our tests on 80 compounds of Cu or Ag, HSE06 missed the measured gap by 0.35 eV on average, and was usually too narrow."}, "notes": ["The change that spin–orbit coupling makes to the gap is from HSE06 made self-consistent with it.", "Coordinates of k are in the reciprocal axes of the conventional cell."], "structure": {"cell": {"a": 7.178, "c": 8.65}, "sites": [["K", "2a", 0, 0, 0], ["Ag", "4d", 0, 0.5, 0.25], ["Sb", "2b", 0, 0, 0.5], ["Se", "8i", 0.2031, 0.2031, 0.3372]], "relaxed_in": "r²SCAN+rVV10", "starting_structure": "a calculated one from the Alexandria database"}, "values": {"band_gap_eV": 0.65, "gap_type": "indirect", "valence_top_at": "zone-boundary point k = (0, 0, 1)", "conduction_bottom_at": "Γ", "least_direct_gap_eV": 1.2, "least_direct_gap_at": "zone-boundary point k = (0, 0, 1)", "band_gap_with_spin_orbit_eV": 0.65, "least_direct_gap_with_spin_orbit_eV": 1.21}, "ground_state": {"method": "r²SCAN+rVV10", "program": "dft", "energy_above_hull_meV_per_atom": 31, "band_gap_eV": 0.09, "band_gap_with_spin_orbit_eV": 0.09, "magnetic_order": "none"}, "run_times": {"this_property": ["HSE06 single point with band energies (8 atoms, 4×4×4 k-mesh, bands at 1 k-point): 21 s on 16 vCPUs (Intel Xeon).", "HSE06 single point, 2 runs (8 atoms): 9 s (16 k-points) and 36 s (4×4×4 k-mesh) on 16 vCPUs.", "HSE06+SOC single point (8 atoms, 16 k-points): 58 s on 16 vCPUs (Intel Xeon).", "Together these used 33 vCPU-minutes."]}}